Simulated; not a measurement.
{"formula": "ScPtAl2", "space_group": "Cmcm", "property": "electric field gradients and quadrupole couplings", "method": {"name": "r²SCAN", "program": "dft", "known_error": "These runs use's own PAW data, which differ from the ground state's."}, "notes": ["The gradients are for atoms at rest. Vzz is the tensor's principal value of largest size. A coupling is the size of eQVzz/h, for the isotope's tabulated quadrupole moment Q (Stone, IAEA, INDC(NDS)-0833, 2021).", "Spin–orbit coupling is left out, which can move the gradients at and beside Pt. In our tests it moved some heavy elements' by next to nothing, and Bi's in Bi₂Se₃ by over half.", "We haven't compared a gradient at Pt with measurement, so the known error doesn't cover it."], "caution": "Some of these results are doubtful; see the notes after them.", "values": {"sites": {"Sc": {"Vzz_1e21_V_per_m2": -4.24, "asymmetry": 0.81, "isotope": "45Sc", "quadrupole_coupling_size_MHz": 22.5, "highest_NQR_line_MHz": 4.49}, "Pt": {"Vzz_1e21_V_per_m2": 12.1, "asymmetry": 0.08, "Vzz_axis": "along c"}, "Al": {"Vzz_1e21_V_per_m2": 1.53, "asymmetry": 0.13, "isotope": "27Al", "quadrupole_coupling_size_MHz": 5.42, "highest_NQR_line_MHz": 1.62}}}, "structure": {"cell": {"a": 4.167, "b": 9.747, "c": 6.812}, "sites": [["Sc", "4c", 0, 0.0727, 0.25], ["Pt", "4c", 0, 0.7912, 0.25], ["Al", "8f", 0, 0.3596, 0.0507]], "relaxed_in": "r²SCAN", "starting_structure": "a calculated one from the Alexandria database"}, "ground_state": {"method": "r²SCAN", "program": "dft", "energy_above_hull_meV_per_atom": 0, "magnetic_order": "none"}, "notes_on_the_results": {"notes": ["By Löwdin's projections in the DFT code, Pt's d orbitals hold 9.00 electrons, and dxy + dx²−y² − (dxz + dyz)/2 − dz² is +0.02, with z along the axis of Vzz. These counts move charge from anions to cations, so they compare only between sites with like neighbours, and to about 0.03 electron. A positive imbalance makes Vzz more positive, but uneven p orbitals, which aren't counted, often outweigh it.", "The gradient at Pt is what is left of large parts that cancel.", "At Sc and Al, a coarser mesh of k-points may change the gradient by up to a quarter, or by 0.04 × 10²¹ V/m² where it is small.", "Where the asymmetry is near 1, Vzz's sign and axis say little."]}, "run_times": {"this_property": ["r²SCAN single point with electric field gradients (8 atoms, 2,880 k-points): 81 s on 4 vCPUs (Intel Xeon).", "r²SCAN single point with electric field gradients on a coarser k-mesh as a check (8 atoms, 1,350 k-points): 79 s on 4 vCPUs (Intel Xeon).", "r²SCAN single point (8 atoms, 600 k-points): 20 s on 4 vCPUs (AMD EPYC).", "Together these used 12 vCPU-minutes."]}}